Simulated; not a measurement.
{"fragment": "AlCl3", "formula": "AlCl3", "covered_by": "N(CH3)2*, 5 in the cell, or 3.6 a nm²", "face": "Al₃Ti(110)", "about": "Part of a network of reactions for the thermal atomic layer deposition of Al3Ti on itself. The slab was cut from the crystal at rev-vdW-DF2's lattice (a = 3.833, c = 8.610 Å), and is 8.1 Å thick, with its lowest 57% of atoms held and Al outermost. In rev-vdW-DF2 it had the lowest surface energy of 23 endings of 9 low-index faces that aren't polar, each in its smallest cell, at chemical potentials midway between those of the film's equilibria with its two neighbouring solids. In rev-vdW-DF2's tests of this slab with Cl, CO and an adatom, a finer k-mesh than the energies' moved an energy of adsorption by up to 0.03 eV (1.9%), a wider cell (where the site was the same) by 0.007 eV (0.5%), and more held layers by 0.07 eV (4.5%), where the percentages are of those energies' mean size.", "method": "Plane-wave PAW DFT in our DFT code. rev-vdW-DF2 made the structures and vibrations, from starts that learned potentials proposed, and r²SCAN+rVV10, optB88-vdW and RPBE are single points on those structures. optB88-vdW is close kin to rev-vdW-DF2, so their agreement shows little. RPBE has no dispersion, so it binds large fragments too weakly, to the slab and to each other. A star marks what is adsorbed. Energies are electronic, with no zero-point energy unless they say so. PET-MAD ran with D3 dispersion. The slab is Al66Ti18, with its lowest 48 atoms held, in a cell of 1.40 nm² by 27.5 Å, with a dipole correction. Its k-mesh is 2×2 shifted for structures and 3×3 shifted for energies, which are extrapolated from a Gaussian smearing of 0.2 eV. Each energy had a search for lower electronic states. rev-vdW-DF2's also tested for a magnet, and the other methods have spin only where it found one. In a bond or a structure the slab's atoms are marked (s) and the layer's (l), and z is from the slab's highest atom under the layer alone. Atoms count as bonded within 1.22 times the sum of their covalent radii plus 0.1 Å, and hollows of different stacking aren't told apart. Wavenumbers are with the slab held still, so by the reduced mass the stretch of a bond to one of its atoms is too low, by up to about half where that atom is much the lighter. The layer is held still too, so the stretch of a heavy atom's bond to one of its light atoms can be several times too low. The layer's copies are spectators, and whatever the equation names is added to them. Every structure has that same count, which stay whole on the slab but are arranged anew, and its energy is taken against the layer alone, as its own search arranged it, which needn't be the lowest way. What is added can squeeze the spectators into the rest of a small cell, which can cost more than on a wide face at this coverage. Only a metal atom that is added, bare or in a complex, may bond to spectators, and not if one of its ligands is their like. Any other bond to one counts as another species, and so as another step. Whether such a layer would form, or last at a process's temperature, isn't tested here.", "the_layer_alone_in_rev-vdW-DF2": {"copies_by_their_bonds": {"N to 2 Al": 5}}, "known_errors": ["Against 9 binding energies of H, O and small molecules on Ru, Rh and Ir, derived from measurements, the mean absolute error was 0.33 eV (29% of the mean size) in rev-vdW-DF2, 0.49 (43%) in r²SCAN+rVV10, 0.33 (29%) in optB88-vdW and 0.29 (25%) in RPBE. In rev-vdW-DF2, all of them were too strong. RPBE's error is mostly that of NH₃ and two alkanes, which it binds too weakly or not at all. In rev-vdW-DF2, 7 differences between them of over 0.2 eV (0.61 on average) were 25% off, and 100% had the right sign. So rev-vdW-DF2 missed our pass mark (0.2 eV and 25%, with differences under 50% off and 85% right in sign). Trends between faces are barely tested. No measured case had a halogen, a precursor or a large ligand, or was on Mo or a compound.", "In all 26 whole reactions that were checked against tabulated enthalpies (of metal halides, carbonyls and RuO₄), all four methods put the way from the gaseous precursor to the film too far uphill, by a mean 1.6 to 1.9 eV a molecule (47% to 57% of the mean size). Their spread doesn't show this error, and how it's shared among the steps is unknown.", "That check is of clean faces. Among spectators only two values were checked, water's binding among O on Ru and CO's barrier to burning among O on Rh (with 0.44 of a layer, against the measured 0.5), and the mean absolute error was 0.18 eV (20% of the mean size) in rev-vdW-DF2, 0.33 (37%) in r²SCAN+rVV10, 0.18 (21%) in optB88-vdW and 0.27 (30%) in RPBE. These are too few for a pass.", "A lower arrangement may exist. A fragment that is no step's reactant has seldom had such a start.", "Of 161 random states and tops on covered faces, a search twice as long from another seed found one lower by over 0.1 eV for 29 (18%), by 1.12 eV at most, and only a higher one for 25. It found one for 1 of the 2 that had none.", "In 14 random cases with no spin in the narrower cells, VASP's r²SCAN+rVV10 gave the saddles' heights over their two ends within 0.008 eV of this program's on average (1.0% of their mean size), and 0.04 eV at worst."], "search": "The learned potential PET-MAD relaxed 56 starts, and then 32 changes to the lowest. The starts brought the free molecule down onto the layer or into a hole in it, or took its poses from the clean face, so a lower form may lie behind a barrier. Some were set aside, as it broke up (5 starts); one of the slab's atoms left its site (1 start). Another learned potential relaxed the lowest again. DFT relaxed 5 of the proposed structures.", "reaction": "AlCl3(g) → AlCl3*", "its_energy_eV": {"covered": {"rev-vdW-DF2": -1.73, "r²SCAN+rVV10": -1.92, "optB88-vdW": -1.77, "RPBE": -0.02, "range": "1.90 eV, 140% of their mean size (0.19 eV without RPBE)", "signs": "too near zero to tell"}, "clean": {"rev-vdW-DF2": -2.06, "r²SCAN+rVV10": -2.14, "optB88-vdW": -2.05, "RPBE": -1.22}}, "rise_from_the_clean_face_eV": {"rev-vdW-DF2": 0.34, "r²SCAN+rVV10": 0.22, "optB88-vdW": 0.28, "RPBE": 1.2, "range": "0.98 eV, 192% of their mean size (0.12 eV without RPBE)", "signs": "agree"}, "entrance": "PET-MAD pressed the molecule through the layer onto the slab and lifted it off in several ways, and DFT relaxed only the highest point of the lowest one or two, with the height of its centre held and springs that keep its bonds from stretching far, which can raise it. A point whose layer then moved by over 0.8 Å is passed over, so the easiest way in may be lower. It lay 5.0 Å from the slab, and at -0.38 eV against the free molecule in rev-vdW-DF2. So no clear barrier over the gas was seen, but the potential may hide one further in.", "in_rev-vdW-DF2": {"bonded": "Al to 4 Al and 1 Ti; Cl to 1 Al (×2)", "bonded_on_the_clean_face": "Al to 4 Al and 1 Ti; Cl to 1 Al (×2)", "bonds_to_the_slab_Å": {"Al1–Ti(s)": [2.73], "Al1–Al(s)": [2.82, 2.82, 3.08, 3.09], "Cl2–Al(s)": [2.44], "Cl3–Al(s)": [2.44]}, "own_bonds_Å": {"Al1–Cl2": 2.42, "Al1–Cl3": 2.42, "Al1–Cl4": 2.21}, "bader_charge_e": -1.36, "bader_charges_e": {"Al1": 1.15, "Cl2": -0.85, "Cl3": -0.85, "Cl4": -0.81}, "work_function_eV": {"the_layer_alone": 3.06, "with_it": 3.69}, "wavenumbers_cm-1": "75 92 126 130 140 143 171 172 204 250 272 415", "to_the_nearest_spectators_Å": ["Cl4–H(l) 2.47", "Cl4–H(l) 2.48", "Cl2–H(l) 2.73"], "structure_Å": "Al1 0.00 0.00 1.45; Cl2 1.59 1.58 2.33; Cl3 -1.60 1.58 2.33; Cl4 0.00 -1.40 3.16; Ti(s) 0.01 -0.27 -1.26; Al(s) 1.41 1.92 -0.07; Al(s) -1.37 -2.36 0.03; Al(s) -1.40 1.92 -0.08; Al(s) 1.39 -2.36 0.02; H(l) -2.47 -1.27 3.16; H(l) 2.47 -1.22 3.14; H(l) 2.63 3.98 1.53"}, "run_times": ["a search for a fragment's layers with the learned potential PET-MAD (174 atoms): 5,195 s on 16 vCPUs (AMD EPYC).", "anneals by molecular dynamics, and relaxations with a learned potential, and not DFT (129 atoms): 114 s on one shared H100.", "relaxations with a learned potential, and not DFT, 2 runs (129 to 133 atoms): 2 s each on one shared H100.", "rev-vdW-DF2 relaxation of a slab in our DFT code, 9 runs (129 to 133 atoms): 82 to 1,005 s each on 16 vCPUs (AMD EPYC, Intel Xeon).", "rev-vdW-DF2 single point on a slab in our DFT code, with a search for lower electronic states, 7 runs (129 to 133 atoms): 26 to 338 s each on 16 vCPUs (AMD EPYC, Intel Xeon).", "a search for a fragment's poses with the learned potential PET-MAD (88 atoms): 512 s on 16 vCPUs (AMD EPYC).", "a search for a fragment's poses among spectators with the learned potential PET-MAD (133 atoms): 1,195 s on 16 vCPUs (Intel Xeon).", "r²SCAN+rVV10 single point on a slab in our DFT code, with a search for lower electronic states, 4 runs (129 to 133 atoms): 137 to 174 s each on 16 vCPUs (AMD EPYC).", "optB88-vdW single point on a slab in our DFT code, with a search for lower electronic states, 4 runs (129 to 133 atoms): 68 to 121 s each on 16 vCPUs (AMD EPYC, Intel Xeon).", "RPBE single point on a slab in our DFT code, with a search for lower electronic states, 4 runs (129 to 133 atoms): 39 to 67 s each on 16 vCPUs (AMD EPYC, Intel Xeon).", "rev-vdW-DF2 force constants of an adsorbate by finite differences in our DFT code (133 atoms): 535 s on 16 vCPUs (Intel Xeon).", "rev-vdW-DF2 relaxation with a molecule's height held in our DFT code, with the learned potential PET-MAD choosing the steps, 2 runs (133 atoms): 80 to 123 s each on 16 vCPUs (Intel Xeon)."]}